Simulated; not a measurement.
{"formula": "BiVO4", "space_group": "I4_1/a", "property": "lattice thermal conductivity", "of": {"temperature_K": 600}, "method": {"name": "the phonons' Boltzmann equation with three-phonon, four-phonon and isotope scattering, and wave-like tunnelling between branches, on forces from r²SCAN", "program": "The DFT code, phono3py 4.13 and FourPhonon 1.3, with our own scripts for the force constants", "known_error": "In our tests near 300 K, some in PBEsol, crystals that were too anharmonic for this method or had imaginary modes came out at 0.3 to 4 times the measured value."}, "notes": ["Wavevectors q are in the reciprocal axes of the conventional cell.", "The vibrations are calculated without spin–orbit coupling, which can shift them with such heavy atoms.", "The remaining notes are on the crystal's structure and ground state.", "With spin–orbit coupling a gap in r²SCAN is usually too narrow, so it needn't be nearer the real one than the gap without."], "caution": "Some of these results are doubtful; see the notes after them.", "structure": {"origin_choice": 2, "cell": {"a": 5.121, "c": 11.621}, "sites": [["Bi", "4a", 0, 0.25, 0.125], ["V", "4b", 0, 0.25, 0.625], ["O", "16f", 0.1391, 0.0011, 0.7037]], "relaxed_in": "r²SCAN", "starting_structure": "a calculated one from the Materials Project"}, "values": {"conductivity_W_per_m_K": null}, "measured": ["The measured thermal conductivity of the lattice is 1.74 W/(m K), at room temperature, by the laser flash method, on a dense polycrystal, for the crystal whose published structure has space group C2/c (Nataf et al., arXiv:2307.14641, 2023).", "Defects scatter too, so a real sample's value tends to lie below a perfect crystal's."], "ground_state": {"method": "r²SCAN", "program": "dft", "energy_above_hull_meV_per_atom": 0, "magnetic_order": "none"}, "notes_on_the_results": {"notes": ["The conductivity isn't settled, since at 600 K the calculated widths of its phonons are on average 14.5% of their frequencies, and we trust this perturbation theory only up to 8%. The fitted force constants give no imaginary phonon.", "The solution itself came to 1.33 W/(m K), as a mean over directions. That and the figures below may be far off, and count as no values. In our tests, crystals that were too anharmonic mostly came out at 0.4 to 0.9 times their measured conductivities, but CuI at 4 times. The force constants were fitted to the forces in 118 randomly displaced supercells, with Born charges found by perturbation theory with r²SCAN.", "By direction, the solution came to 1.42 W/(m K) in the plane of a and b, and 1.17 along c.", "The heat capacity is 3.01 MJ/(m³ K). In displacements as large as classical thermal motion's, the cubic forces are 20% of the harmonic ones. The strongest bonds set that figure, which says little of a loosely held atom. Over all the modes, most of which carry little heat, the phonons' widths are on average 14.5% of their frequencies. Four-phonon collisions make 31% of the scattering of those that carry the heat.", "Half of the heat is carried by phonons below 167 cm⁻¹, and nine tenths below 422, in a spectrum that reaches 885 and whose widest gap runs from 451 to 684. Half is carried by free paths of over 0.38 nm, in modes that hold 12% of the heat capacity. Half is carried by phonons that are faster than 2.0 km/s, and half by those that live longer than 0.19 ps. These medians follow whichever modes still carry the heat, so more scattering can raise them.", "By frequency, in steps of 100 cm⁻¹ from zero, the shares of the heat are 35, 21, 15, 16, 4, 0, 1 and 4%, with 4% above 800. By branch, counted from the lowest at each wavevector, the first 6 carry 9, 10, 7, 2, 4 and 4%, and the other 30 together 63%.", "These are the 8 modes with the largest shares of the heat on this mesh of 810 wavevectors, each with its number of equivalent wavevectors, its frequency, speed and lifetime, and their joint share: branch 2 at q = (1/9, 0, 0), ×4, 22 cm⁻¹, 3.2 km/s, 3.7 ps, 2.3%; branch 3 at q = (1/9, 0, 0), ×4, 38 cm⁻¹, 4.8 km/s, 1.5 ps, 2.1%; branch 3 at q = (0, 0, 1/5), ×2, 29 cm⁻¹, 4.9 km/s, 3.7 ps, 1.9%; branch 1 at q = (1/9, 0, 1/5), ×8, 22 cm⁻¹, 2.2 km/s, 3.9 ps, 1.7%; branch 2 at q = (1/9, 0, 1/5), ×8, 26 cm⁻¹, 2.6 km/s, 2.5 ps, 1.5%; branch 3 at q = (1/9, 0, 1/5), ×8, 46 cm⁻¹, 4.3 km/s, 0.81 ps, 1.4%; branch 1 at q = (1/9, 0, 0), ×4, 18 cm⁻¹, 2.3 km/s, 4.4 ps, 1.3%; branch 1 at q = (1/9, 1/9, 1/5), ×8, 26 cm⁻¹, 2.2 km/s, 2.9 ps, 1.1%. The modes nearest Γ also stand for the longer waves that the mesh misses, so their shares, and those of the lowest frequencies, depend on the mesh. The four-phonon rates are sampled at random, so the lifetime and share of a mode that is scattered mostly that way can be far off.", "It would be 18% higher without four-phonon scattering, the same with one isotope of each element, and the same by relaxation times. Tunnelling between modes gives 65% of it, or 0.87 W/(m K), which is left out of the shares of the heat above. Tunnelling isn't calculated again for any figure in grains, with one isotope or without four-phonon scattering. Our own correction for the longest sound waves, which phono3py's mesh samples poorly, gives 2% of the conductivity. In grains of 100 nm, whose walls scatter every phonon, it is 1.32 W/(m K), or 99% as much.", "At 600 K its phonons are strongly damped. Heat then also shifts their frequencies, which is left out, and can change the value by a third or more.", "A separate calculation of its harmonic spectrum, by frozen waves, found no imaginary mode at its own wavevectors.", "The remaining notes are on the crystal's structure and ground state.", "The crystal's relaxation began in space group C2/c with 12 atoms in the primitive cell, and ended within 0.03 Å of the higher symmetry of space group I4_1/a.", "Without spin–orbit coupling, a wide gap in r²SCAN of an oxide of Bi is typically within about 10% of the measured edge of absorption."]}, "run_times": {"this_property": ["Drawing of randomly displaced supercells: 1 s on 4 vCPUs (Intel Xeon).", "r²SCAN single point, 44 runs: from 7 s (36 atoms, 18 k-points) to 36 s (60 atoms, 2×2×2 k-mesh) on 16 vCPUs, summing to 11 min.", "r²SCAN single point, 78 runs: from 12 s (36 atoms, 2×2×2 k-mesh) to 80 s (60 atoms, 4 k-points) on 4 vCPUs, summing to 51 min.", "r²SCAN DFPT permittivity and Born charges with their ground state (12 atoms, 128 k-points, 128-point k-mesh for the field's response in a reduced basis): 3.6 min on 16 vCPUs (AMD EPYC).", "phono3py and FourPhonon, phonon Boltzmann transport with three-phonon scattering and randomly sampled four-phonon processes, after a fit of force constants to given forces (12 atoms, 810 three-phonon q-points): 3.4 min on 16 vCPUs (Intel Xeon).", "Together these used 8.2 vCPU-hours."]}}